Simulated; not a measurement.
{"formula": "CrTiBr6", "space_group": "C2/c", "property": "effective masses", "method": {"name": "r²SCAN+U+rVV10 without spin–orbit coupling or phonons, as the bare bands' conductivity masses, averaged over each edge's carriers at 300 K", "program": "The DFT code and BoltzTraP2 26.3.1"}, "notes": ["The layers lie in the ab plane.", "A carrier's mass is the harmonic mean over directions.", "The distance to the next band is the least at one k-point, among the states within 0.1 eV of the edge.", "The moments are held in their order, which a real crystal may have lost at 300 K. Another order, even of nearly the same energy, can halve or double a heavy mass.", "These masses can depend strongly on the U, and with the same U two codes differed by a quarter in one of our tests. Real carriers in such a crystal may hop as small polarons, which are left out.", "The remaining notes are on the crystal's structure and ground state.", "The crystal's structure is within 0.1 Å of space group P-31c.", "In our tests on five chlorides and bromides, the gap in r²SCAN with a U was up to 1.5 eV too narrow.", "r²SCAN+U+rVV10 can choose the wrong magnetic order, or give one to a crystal that really has none.", "With a U, an order of the d orbitals can distort a crystal far more than it really does."], "caution": "Some of these results are doubtful; see the notes after them.", "structure": {"cell": {"a": 6.452, "b": 11.166, "c": 12.356, "beta": 90.22}, "sites": [["Cr", "4e", 0, 0.0022, 0.25], ["Ti", "4e", 0, 0.6673, 0.25], ["Br", "8f", 0.1498, 0.1614, 0.8675], ["Br", "8f", 0.17, 0.1556, 0.3692], ["Br", "8f", 0.1814, 0.4911, 0.8678]], "relaxed_in": "r²SCAN+U+rVV10 (U = 1 eV on Cr and 1.4 eV on Ti)", "starting_structure": "a calculated one, made by putting other elements into a structure from the Materials Project or the Crystallography Open Database and relaxing it with the learned potential PET-OMat"}, "values": {"electron_mass_mₑ": 5.4, "electron_masses_by_direction_mₑ": {"at 12° from [101]": 3.1, "along b": 6.2, "at 23° from [10−1]": 14}, "electron_mass_within_layers_mₑ": 6.0, "electron_density_of_states_mass_mₑ": 4.9, "effective_density_of_conduction_states_at_300_K_per_cm3": 2.7e+20, "distance_to_the_next_conduction_band_of_its_spin_eV": 0.0, "hole_mass_mₑ": 8.6, "hole_masses_by_direction_mₑ": {"at 8° from a": 3.7, "along b": 24, "at 8° from the normal to the ab plane": 29}, "hole_mass_within_layers_mₑ": 6.5, "hole_density_of_states_mass_mₑ": 7.4, "effective_density_of_valence_states_at_300_K_per_cm3": 5e+20, "distance_to_the_next_valence_band_of_its_spin_eV": 0.0}, "ground_state": {"method": "r²SCAN+U+rVV10", "program": "dft", "energy_above_hull_meV_per_atom": 6, "magnetic_order": "antiferromagnetic", "kind_of_order_is_decided_in_this_method": false}, "notes_on_the_results": {"notes": ["The gap of these bands, 1.28 eV, is well under HSE06's, 2.14, but HSE06 can overstate the gaps of such compounds, so either may be the nearer.", "The magnetic cell is twice as large as the crystal's primitive cell. That folds the bands, so the next band can be the same one, brought from another wavevector.", "The remaining notes are on the crystal's structure and ground state.", "The crystal's relaxation began in space group P-31c with 16 atoms in the primitive cell, and didn't keep that symmetry."], "on_the_method": {"known_error": "We have no test on magnets or on bands as narrow as its electrons' and holes', whose masses depend strongly on the functional and the U, and whose real carriers often hop as small polarons."}}, "run_times": {"this_property": ["r²SCAN+U+rVV10 single point with band energies, 8 runs (32 atoms, 54 k-points, spin-polarised): from 31 s (bands at 31 k-points) to 4.1 min (bands at 160 k-points) on 16 vCPUs, summing to 22 min.", "BoltzTraP2, band interpolation and Boltzmann transport (32 atoms, 16 bands, 536 irreducible k-points): 12 s on 4 vCPUs (AMD EPYC).", "Together these used 6.0 vCPU-hours."]}}